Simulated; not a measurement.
{"material": "amorphous Hf₅₃Ti₂₅Si₂₂ oxide", "nominal_atomic_percent": {"Hf": 17.67, "O": 66.67, "Si": 7.33, "Ti": 8.33}, "how_its_cells_were_made": "The learned potential PET-MAD-S 1.6 cooled 6 melts of about 100 atoms (starting temperature 4200 to 4300 K) at 91 to 95 K/ps, with its pressure corrected to DFT's, to 45% of their starting temperature, and then to 300 K in a few ps. VASP, in r²SCAN+rVV10 without spin, then relaxed each glass's atoms and volume at 0 K. Springs kept the hot anions from pairing. So fast a quench leaves more disorder than a real glass has, and the composition may really crystallise or unmix.", "cell": "Number 6 of 6. One cell's values scatter about the glass's.", "atoms_in_the_cell": {"Hf": 18, "O": 68, "Si": 7, "Ti": 9}, "structure": {"method": "A learned potential's quench, last relaxed in r²SCAN+rVV10 by our DFT code.", "cubic_cell_side_angstrom": 10.769, "positions_angstrom": {"Hf": [[6.14, 3.97, 4.64], [9.66, 5.84, 10.15], [6.15, 5.88, 2.07], [7.78, 1.19, 6.28], [5.61, 10.39, 8.86], [2.92, 2.32, 9.17], [3.2, 9.64, 6.29], [2.15, 7.03, 8.25], [4.06, 2.02, 6.26], [9.61, 2.92, 8.48], [6.11, 9.22, 1.21], [8.63, 0.17, 0.39], [1.06, 0.41, 3.0], [3.55, 7.24, 3.53], [2.9, 8.44, 0.41], [0.69, 6.68, 5.17], [3.79, 0.66, 1.26], [8.52, 6.21, 6.89]], "O": [[4.75, 2.97, 3.55], [6.74, 10.52, 4.83], [4.69, 7.78, 1.64], [0.61, 5.63, 0.71], [2.58, 3.14, 4.92], [4.84, 3.75, 8.96], [4.42, 8.84, 4.52], [9.2, 10.3, 6.01], [8.09, 3.2, 4.75], [2.48, 4.06, 10.07], [4.12, 0.38, 5.04], [5.24, 10.55, 2.6], [8.32, 1.73, 1.67], [0.88, 8.4, 0.66], [2.02, 8.07, 6.45], [1.23, 5.59, 6.9], [5.89, 6.19, 8.93], [9.33, 4.23, 2.63], [2.66, 5.96, 4.83], [2.77, 1.58, 2.78], [0.48, 5.64, 3.36], [6.4, 8.45, 10.07], [10.06, 7.72, 6.28], [6.72, 3.99, 2.32], [0.16, 10.06, 8.12], [9.52, 7.33, 1.81], [2.49, 4.13, 2.36], [7.62, 7.92, 6.25], [8.36, 7.01, 8.84], [6.02, 2.17, 5.82], [9.67, 5.31, 5.31], [9.63, 4.96, 8.24], [2.26, 0.54, 6.88], [8.08, 9.68, 1.91], [4.35, 2.31, 0.19], [4.61, 4.14, 6.05], [2.21, 8.84, 9.26], [2.72, 3.18, 7.37], [10.11, 1.8, 6.75], [7.48, 5.57, 3.97], [0.41, 2.36, 3.45], [9.52, 1.38, 9.87], [7.05, 0.02, 7.7], [4.5, 9.24, 7.64], [6.8, 3.29, 10.58], [6.67, 0.09, 10.7], [2.55, 6.81, 1.83], [9.28, 3.96, 10.52], [6.85, 5.13, 6.59], [0.88, 10.53, 4.82], [3.68, 5.91, 7.45], [4.93, 5.8, 3.61], [6.97, 7.72, 2.52], [4.46, 1.21, 8.19], [2.52, 9.99, 1.98], [3.0, 6.63, 10.12], [7.89, 2.57, 7.73], [10.66, 0.3, 1.33], [4.75, 4.92, 0.68], [1.34, 7.96, 3.66], [0.87, 2.32, 9.0], [7.54, 6.18, 0.28], [2.28, 0.89, 10.59], [0.25, 7.1, 9.08], [0.58, 2.94, 0.93], [9.1, 8.52, 4.07], [4.37, 9.9, 0.04], [9.37, 9.27, 10.26]], "Si": [[8.88, 8.75, 5.68], [7.0, 7.01, 9.73], [8.5, 8.27, 2.62], [8.76, 4.56, 4.14], [5.3, 10.28, 4.25], [3.17, 3.07, 3.39], [5.26, 3.62, 10.55]], "Ti": [[0.5, 1.52, 10.68], [0.3, 0.29, 6.6], [0.45, 3.84, 2.5], [5.31, 5.04, 7.7], [2.71, 4.67, 6.23], [2.61, 5.23, 0.55], [0.19, 8.91, 9.58], [0.61, 7.1, 2.09], [8.06, 3.36, 1.19]]}}, "density": {"method": "The volume that VASP's r²SCAN+rVV10 gave after the learned potential's quench.", "known_error": "It was 4% from the measured density (root mean square) in 45 oxide glasses and dense films.", "g_per_cm3": 6.55}, "thermal_conductivity": {"method": "Calculated by the harmonic theory of Allen and Feldman, in r²SCAN+rVV10 without spin, by our plane-wave PAW DFT code. That relaxed the cell's atoms again at its volume, to 0.003 eV/Å, and found its force constants by perturbation theory, at 500 eV and Γ. They were interpolated to 4×4×4 wavevectors, with the long-ranged forces of the Born charges. A mode's diffusivity sums its couplings to the others by the heat flux, and we gave that sum's delta function a Gaussian's standard deviation of 1.2 meV, which is four spacings of the lower half of the modes. The modes have Bose–Einstein statistics, and the structure is frozen at every temperature. Anharmonicity, the long free paths of sound waves, any electrons' heat and a film's interfaces are left out.", "known_error": "It usually reads low, and it failed its check on films. For about 55 bulk oxide glasses at room temperature, it gave a median 0.8 of the measured value, and 0.65 to 1.1 for eight in ten. About a quarter of those were measured as diffusivities, which we multiplied by our own heat capacities. For 19 oxide and nitride films the median was 0.8 too, but that range was 0.5 to 1.6, and it predicted the changes between one laboratory's films no better than assuming none. In–Zn and In–Ga–Zn oxides read 0.45 to 0.75, and no oxide of Hf or Zr could be checked. Other temperatures are nearly unchecked, and the cold values can be much lower still, as Si₃N₄'s was at 100 K.", "at_300_k_w_per_m_k": 0.74, "along_x_y_and_z_at_300_k_w_per_m_k": [0.738, 0.697, 0.787], "by_temperature_w_per_m_k": {"100 K": 0.346, "150 K": 0.488, "200 K": 0.598, "250 K": 0.68, "300 K": 0.74, "400 K": 0.819, "500 K": 0.865, "600 K": 0.894}}, "dielectric_response": {"method": "Perturbation theory in r²SCAN+rVV10 by our DFT code, on a shifted 2×2×2 mesh, with the ions' part from the harmonic modes at Γ. One soft mode can dominate that part in a cell.", "known_error": "These weren't themselves checked against measurements. In 356 oxide cells both constants were a median 2% above those of a method in VASP, whose static constant erred by about 25% against measured oxides. That one was 1.6 to 1.8 times too high for five of nine films with much La or Zr, and only 0.4 to 0.6 of the four highest measured constants, those of Nb₂O₅, SrTa₂O₆, LaLuO₃ and a bismuth borate.", "electronic_dielectric_constant": 4.12, "static_dielectric_constant": 17.0, "mean_born_charges_e": {"Hf": 5.01, "O": -2.32, "Si": 3.61, "Ti": 4.73}}, "run_times": ["r²SCAN+rVV10 relaxation, perturbation theory with a field and Allen–Feldman sums in our DFT code (102 atoms): 764 s on 16 vCPUs (AMD EPYC)."]}